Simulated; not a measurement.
{"formula": "Pd8Ge", "space_group": "I4/mmm", "property": "surface energy and work function", "of": {"face": "(1 0 0)", "terminations": ["Pd2Ge, with 3 Pd at 1.36 Å beneath it as cut", "3 Pd, with 3 Pd at 1.39 Å beneath it as cut"]}, "method": {"name": "r²SCAN on a slab", "program": "dft", "known_error": "In our r²SCAN tests, work functions were 0.2 eV too low on average and up to 0.7 (37 faces of 16 crystals), and five elements' mean surface energies within 21% of measurement; compounds' are untested."}, "notes": ["The surface stress is rough: in our test on one face of a metal, it went from 0.8 to 1.9 N/m with the mesh and the thickness.", "The cut breaks 40.2 Pd–Pd (2.70 to 2.79 Å) and 15.4 Pd–Ge (2.72 to 2.74 Å) bonds per nm², for the two new faces together.", "The slab's two sides differ, so its energy and stress are their means, and any pair of numbers is in the order of the terminations.", "The slab is bare and stoichiometric. A learned potential (PET-OMat) chose its cut and starting positions, from which r²SCAN relaxed it, with its middle held. A reconstruction may have been missed, and no other thickness was tried."], "structure": {"cell": {"a": 8.233, "c": 3.933}, "sites": [["Pd", "8h", 0.3361, 0.3361, 0], ["Pd", "8i", 0.3305, 0, 0], ["Ge", "2a", 0, 0, 0]], "relaxed_in": "r²SCAN", "starting_structure": "a calculated one from the Alexandria database", "slab": {"atoms": 27, "thickness_A": 12.3, "surface_cell": {"a": 3.93, "b": 8.23, "gamma": 90.0}}}, "values": {"mean_surface_energy_J_per_m2": 1.6, "work_function_eV": [4.72, 4.85], "mean_tensile_surface_stress_averaged_over_directions_N_per_m": 1.5, "outer_atoms_move_out_from_slab_middle_A": [{"Pd": 0.0, "Ge": -0.32}, {"Pd": {"least": -0.2, "greatest": -0.08}}]}, "ground_state": {"method": "r²SCAN", "program": "dft", "energy_above_hull_meV_per_atom": 42, "magnetic_order": "none"}, "notes_on_the_results": {"notes": ["Another cut of this face gives 1.59 J/m²."]}, "run_times": {"this_property": ["The learned potential PET-OMat, first guess at the structure, which DFT may not use (9 atoms): 8 s on 4 vCPUs (AMD EPYC).", "The learned potential PET-OMat, screening and relaxations of candidate slabs, 3 runs (at most 112 atoms): from 61 s (1 face) to 3.9 min (13 faces) on 16 vCPUs, summing to 6.0 min.", "r²SCAN relaxation in a fixed cell, 4 runs (cell with vacuum): from 45 s (27 atoms, 50 k-points, 5 steps) to 79 s (54 atoms, 25 k-points, 6 steps) on 16 vCPUs (AMD EPYC), summing to 3.6 min.", "r²SCAN single point, 6 runs: from 34 s (9 atoms, 2,352 k-points) to 1.8 min (18 atoms, 784 k-points) on 16 vCPUs (AMD EPYC), summing to 7.0 min.", "r²SCAN single point, 2 runs (9 atoms): 62 s (1,421 k-points) and 2.0 min (1,568 k-points) on 4 vCPUs (AMD EPYC).", "Together these used 4.6 vCPU-hours.", "These runs were for 4 cuts of its faces together."]}}